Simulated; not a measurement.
{"formula": "C4N4Te", "space_group": "P2_12_12_1", "property": "refractive index and optical absorption", "method": {"name": "r²SCAN+rVV10 by independent particles, moved to HSE06's gap, without excitons, local fields, phonons or spin–orbit coupling", "program": "dft", "known_error": "In our tests on three crystals of molecules or rare-gas atoms the refractive index was 6 to 9% too high, partly because their relaxed cells are denser than the measured ones."}, "notes": ["Local fields, which are strong in a molecule or a molecular ion, would lower the index most along its bonds, and can halve the birefringence. If p, d or f levels of Te form a band edge, spin–orbit coupling mixes them, which can brighten a weak or forbidden transition, though not one that parity forbids.", "The onsets rest on HSE06's gap, which is too narrow in such crystals, and leave out excitons, which lower a real edge and so take back much of that error, or reverse it. In our two tests, that gap lay 0.3 and 0.4 eV above the measured edge of absorption.", "Coordinates of k are in the reciprocal axes of the conventional cell."], "caution": "The crystal's structure or ground state is in some doubt; see the notes after the results.", "structure": {"cell": {"a": 5.932, "b": 7.63, "c": 12.539}, "sites": [["C", "4a", -0.0026, 0.089, 0.0847], ["C", "4a", 0.0046, 0.7053, 0.1001], ["C", "4a", 0.171, 0.8109, 0.1511], ["C", "4a", 0.1684, 1.0014, 0.1445], ["N", "4a", 0.1328, 0.1191, 0.4389], ["N", "4a", 0.1465, 0.6521, 0.4642], ["N", "4a", 0.166, 0.2608, 0.7048], ["N", "4a", 0.1719, 0.9141, 0.6931], ["Te", "4a", 0.0422, 0.5781, 0.7316]], "relaxed_in": "r²SCAN+rVV10", "starting_structure": "a measured one from the Crystallography Open Database"}, "values": {"refractive_index_at_long_wavelengths": 2.15, "electronic_permittivity": 4.64, "refractive_index_at_589_nm": 2.42, "refractive_index_at_589_nm_by_polarisation": {"along a": 2.66, "along b": 2.35, "along c": 2.21}, "birefringence_at_long_wavelengths": 0.354, "birefringence_at_589_nm": 0.45, "abbe_number": null, "onset_of_direct_absorption_at_1_per_μm_eV": 2.27, "onset_above_band_gap_eV": 0.02, "onset_of_direct_absorption_at_10_per_μm_eV": 2.98, "direct_absorption_at_589_nm_per_μm": 0, "efficiency_of_an_ideal_solar_cell_0.5_μm_thick_by_direct_absorption_percent": 16.6}, "ground_state": {"method": "r²SCAN+rVV10", "program": "dft", "energy_above_hull_meV_per_atom": 544, "magnetic_order": "none"}, "notes_on_the_results": {"notes": ["Every transition is moved up by 0.58 eV, which makes the least direct gap 2.26 eV, as in HSE06. That is also its band gap, to within 0.02 eV.", "The transition across r²SCAN+rVV10's least direct gap, at a point near k = (0.48, 0, 0), is weak: its Kane energy 2|p|²/m is 0.14 eV, as a mean over polarisations (0.02 along a, 0.11 along b and 0.30 along c). Several states lie at each end, and the Kane energy is summed over those at one end. The first transition at that point whose mean Kane energy is 1 eV or more lies 0.85 eV higher.", "The polarisations' onsets lie close together: their spread, from where one reaches 1 per μm to where all do, is 0.07 eV.", "Up to 9 eV, the mean ε₂, smoothed by 0.1 eV, has 5 peaks, of which the lowest in energy and the most prominent are 9.0 at 3.2 eV, 2.2 at 4.5 eV, 3.9 at 5.6 eV and 6.9 at 6.3 eV.", "The mean index rises by 0.2603 from 656 to 486 nm, for an Abbe number of 5.5, which doesn't count, since the crystal absorbs at or near those wavelengths.", "Sunlight (AM1.5G) offers 9.8 mA/cm² above the band gap of 2.25 eV, of which a film 500 nm thick on a mirror, with no reflection at its front, absorbs 9.3. With only the radiative loss of a perfect absorber with that gap, a film's efficiency would be 16.6%.", "The remaining notes are on the crystal's structure and ground state.", "Its volume ends 6% smaller than in the measured structure from which it began. The calculation leaves out thermal and zero-point expansion.", "In our tests on crystals of molecules, so narrow a gap in r²SCAN+rVV10 was typically 25 to 40% narrower than HSE06's, which may itself be too narrow."]}, "run_times": {"this_property": ["HSE06 single point with band energies (36 atoms, 16 k-points, bands at 6 k-points): 54 s on 32 vCPUs (Intel Xeon).", "r²SCAN+rVV10 single point with independent-particle optics (36 atoms, 36 k-points, 18-point k-mesh for the optics, 221 bands, k·p interpolation between the k-points): 55 s on 16 vCPUs (Intel Xeon).", "r²SCAN+rVV10 single point with independent-particle optics (36 atoms, 36 k-points, 1 k-point for the optics, 53 empty bands): 46 s on 16 vCPUs (Intel Xeon).", "Together these used 56 vCPU-minutes."]}}